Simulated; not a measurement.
{"formula": "Sr2CaP2", "space_group": "Cmc2_1", "property": "infrared spectrum", "method": {"name": "r²SCAN+rVV10, from the harmonic vibrations at Γ and the Born charges, with the response to a field in r²SCAN", "program": "dft", "known_error": "In our tests of r²SCAN on 200 measured infrared and Raman lines of 41 crystals, half of the frequencies were within 1.6% and nine in ten within 7%, soft ones worst, but no intensity was compared with a measurement."}, "notes": ["By symmetry, the optical modes are 5A2, seen in Raman spectra alone; and 9A1 + 4B1 + 9B2, seen in both Raman and infrared spectra.", "Only a few kinds of bond are examined in naming a mode's motion, so it may also stretch others.", "The lines are at their harmonic, transverse frequencies. Stability away from Γ wasn't calculated. Intensities are areas, averaged over directions and for a mole of the formula as it's written. A relative one has the largest as 100, and is null where symmetry forbids the line. Brackets give the direction of the field that is absorbed. Only the main shares of the kinetic energy are given.", "The remaining notes are on the crystal's structure and ground state.", "The gap in r²SCAN+rVV10 is typically 20 to 30% too narrow, by our tests."], "caution": "Some of these results are doubtful; see the notes after them.", "values": {"infrared_active_lines": 22, "strongest_line_cm-1": 153, "its_intensity_km_per_mol": 445, "total_intensity_km_per_mol": 2352, "highest_polar_longitudinal_frequency_cm-1": 346, "lines": [{"frequency_cm-1": 76, "symmetry": "A1 (∥ c)", "relative_intensity": 7, "raman_active": true, "kinetic_energy": "Sr 78%"}, {"frequency_cm-1": 78, "symmetry": "B1 (∥ a)", "relative_intensity": 3, "raman_active": true, "kinetic_energy": "Sr 93%"}, {"frequency_cm-1": 81, "symmetry": "B2 (∥ b)", "relative_intensity": 3, "raman_active": true, "kinetic_energy": "Sr 83%"}, {"frequency_cm-1": 84, "symmetry": "A2", "relative_intensity": null, "raman_active": true, "kinetic_energy": "Sr 97%"}, {"frequency_cm-1": 91, "symmetry": "A2", "relative_intensity": null, "raman_active": true, "kinetic_energy": "Sr 95%"}, {"frequency_cm-1": 92, "symmetry": "A1 (∥ c)", "relative_intensity": 0, "raman_active": true, "kinetic_energy": "Sr 82%, P 16%"}, {"frequency_cm-1": 106, "symmetry": "A1 (∥ c)", "relative_intensity": 0, "raman_active": true, "kinetic_energy": "Sr 95%"}, {"frequency_cm-1": 122, "symmetry": "B2 (∥ b)", "relative_intensity": 0, "raman_active": true, "kinetic_energy": "Sr 84%"}, {"frequency_cm-1": 126, "symmetry": "B2 (∥ b)", "relative_intensity": 1, "raman_active": true, "kinetic_energy": "Sr 71%, Ca 19%"}, {"frequency_cm-1": 141, "symmetry": "A2", "relative_intensity": null, "raman_active": true, "kinetic_energy": "Ca 53%, P 44%"}, {"frequency_cm-1": 144, "symmetry": "A1 (∥ c)", "relative_intensity": 4, "raman_active": true, "kinetic_energy": "P 43%, Ca 35%, Sr 22%"}, {"frequency_cm-1": 152, "symmetry": "B2 (∥ b)", "relative_intensity": 47, "raman_active": true, "kinetic_energy": "Sr 44%, P 40%, Ca 16%"}, {"frequency_cm-1": 152, "symmetry": "A2", "relative_intensity": null, "raman_active": true, "kinetic_energy": "P 93%"}, {"frequency_cm-1": 153, "symmetry": "B1 (∥ a)", "relative_intensity": 100, "raman_active": true, "kinetic_energy": "P 62%, Sr 33%"}, {"frequency_cm-1": 162, "symmetry": "B1 (∥ a)", "relative_intensity": 0, "raman_active": true, "kinetic_energy": "P 53%, Ca 36%"}, {"frequency_cm-1": 162, "symmetry": "A1 (∥ c)", "relative_intensity": 34, "raman_active": true, "kinetic_energy": "Sr 45%, Ca 28%, P 27%"}, {"frequency_cm-1": 178, "symmetry": "A1 (∥ c)", "relative_intensity": 33, "raman_active": true, "kinetic_energy": "P 88%"}, {"frequency_cm-1": 181, "symmetry": "B2 (∥ b)", "relative_intensity": 15, "raman_active": true, "kinetic_energy": "P 42%, Sr 40%, Ca 18%"}, {"frequency_cm-1": 205, "symmetry": "B2 (∥ b)", "relative_intensity": 24, "raman_active": true, "kinetic_energy": "P 72%, Ca 25%"}, {"frequency_cm-1": 210, "symmetry": "A1 (∥ c)", "relative_intensity": 31, "raman_active": true, "kinetic_energy": "P 66%, Ca 31%"}, {"frequency_cm-1": 235, "symmetry": "B2 (∥ b)", "relative_intensity": 21, "raman_active": true, "kinetic_energy": "P 49%, Ca 43%", "motion": "stretches Ca–P"}, {"frequency_cm-1": 256, "symmetry": "A1 (∥ c)", "relative_intensity": 40, "raman_active": true, "kinetic_energy": "P 68%, Ca 30%", "motion": "stretches Ca–P"}, {"frequency_cm-1": 260, "symmetry": "B2 (∥ b)", "relative_intensity": 31, "raman_active": true, "kinetic_energy": "P 71%, Ca 26%", "motion": "stretches Ca–P"}, {"frequency_cm-1": 283, "symmetry": "B2 (∥ b)", "relative_intensity": 27, "raman_active": true, "kinetic_energy": "P 75%, Ca 23%", "motion": "stretches Ca–P"}, {"frequency_cm-1": 285, "symmetry": "A1 (∥ c)", "relative_intensity": 26, "raman_active": true, "kinetic_energy": "P 57%, Ca 39%", "motion": "stretches Ca–P"}, {"frequency_cm-1": 306, "symmetry": "B1 (∥ a)", "relative_intensity": 81, "raman_active": true, "kinetic_energy": "P 55%, Ca 44%", "motion": "stretches Ca–P"}, {"frequency_cm-1": 306, "symmetry": "A2", "relative_intensity": null, "raman_active": true, "kinetic_energy": "P 56%, Ca 44%", "motion": "stretches Ca–P"}]}, "structure": {"cell": {"a": 4.49, "b": 17.116, "c": 7.728}, "sites": [["Sr", "4a", 0, 0.0436, 0], ["Sr", "4a", 0, 0.2034, 0.3419], ["Ca", "4a", 0, 0.4033, 0.1477], ["P", "4a", 0, 0.1792, 0.7453], ["P", "4a", 0, 0.4407, 0.7902]], "relaxed_in": "r²SCAN+rVV10", "starting_structure": "a calculated one, made by putting other elements into a structure from the Materials Project or the Crystallography Open Database and relaxing it with the learned potential PET-OMat"}, "ground_state": {"method": "r²SCAN+rVV10", "program": "dft", "energy_above_hull_meV_per_atom": 23, "magnetic_order": "none"}, "notes_on_the_results": {"notes": ["The second strongest line, at 306 cm⁻¹, is 81% as strong as the strongest, so a small error could make them change places.", "The Born charges, as means over directions and each element's atoms, are 2.23 for Sr, 1.70 for Ca and −3.08 for P. A line's dipole needn't follow from the mean Born charges, since their principal values run from 1.75 to 2.69 for Sr."]}, "run_times": {"this_property": ["r²SCAN+rVV10 finite-difference Γ-point phonons with their ground state (10 atoms, 48 k-points): 53 s on 16 vCPUs (AMD EPYC).", "r²SCAN DFPT permittivity and Born charges with their ground state (10 atoms, 48 k-points, 384-point k-mesh for the density and further k-points of its own for the field's response): 58 s on 16 vCPUs (AMD EPYC).", "Together these used 30 vCPU-minutes."]}}